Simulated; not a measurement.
{"formula": "Sr2CaBiN", "space_group": "P4/mmm", "property": "refractive index and optical absorption", "method": {"name": "r²SCAN with spin–orbit coupling, by independent particles, with the shift that would give HSE06's gap without the coupling, and without excitons, local fields or phonons", "program": "dft"}, "notes": ["Optical spectrum by independent particles, in the DFT code with r²SCAN and spin–orbit coupling, on the structure that r²SCAN+rVV10 relaxed, without excitons, local fields or phonons. Each transition is smeared by 0.1 eV, which limits how well an onset is placed.", "The remaining notes are on the crystal's structure and ground state.", "The ground state's two gaps alone don't show whether spin–orbit coupling has inverted the bands.", "Without spin–orbit coupling, the gap in r²SCAN+rVV10 of a compound of Pb, Bi or Po can be far wider than the real one, as it is in PbTe and Bi₂Te₃.", "With spin–orbit coupling a gap in r²SCAN+rVV10 is usually too narrow, unless the bands are inverted, so it needn't be nearer the real one than the gap without."], "caution": "Some of these results are doubtful; see the notes after them.", "structure": {"cell": {"a": 5.196, "c": 4.903}, "sites": [["Sr", "2e", 0, 0.5, 0.5], ["Ca", "1a", 0, 0, 0], ["Bi", "1c", 0.5, 0.5, 0], ["N", "1b", 0, 0, 0.5]], "relaxed_in": "r²SCAN+rVV10", "starting_structure": "a calculated one from the Alexandria database"}, "values": {"refractive_index_at_589_nm": null, "onset_of_direct_absorption_at_1_per_μm_eV": null}, "ground_state": {"method": "r²SCAN+rVV10", "program": "dft", "energy_above_hull_meV_per_atom": 16, "magnetic_order": "none"}, "notes_on_the_results": {"notes": ["Since the unshifted direct gap with the coupling is so narrow, none of the figures in these notes is given as a value.", "Every transition is moved up by 0.23 eV, which without the coupling would make the least direct gap 0.64 eV, as in HSE06. The coupling narrows r²SCAN's least direct gap by 0.31 eV, to 0.10 eV, which the shift makes 0.33 eV. It narrows r²SCAN's band gap by 0.31 eV, and the same change turns the 0.64 eV in HSE06 into 0.33 eV.", "Averaged over polarisations, absorption reaches 1 per μm (10⁴ cm⁻¹) at 0.44 eV, which is 0.11 eV above the band gap of 0.33 eV, and 10 per μm at 1.85 eV. At 589 nm (2.10 eV) it is 16 per μm.", "Some polarisation reaches 1 per μm at 0.42 eV, and at 0.60 eV all of them do, a spread of 0.19 eV. By axis, it is first reached at 0.42 eV across c and 0.60 eV along c.", "Up to 7 eV, the mean ε₂ has peaks of 11 at 3.8 eV and 12 at 4.6 eV.", "With the ions held, the mean permittivity is 10.58 in the static limit, for a long-wave index of 3.25 and a birefringence of 0.291. At 589 nm the mean refractive index is 3.34 (3.36 across c and 3.30 along c), with a birefringence of 0.065. That photon's energy lies above the direct gap, so the index there is the real part of a complex one, and can change fast with the wavelength. The mean index doesn't rise from 656 nm to 486, where it is 3.35 and 3.25, so it has no Abbe number.", "Sunlight (AM1.5G) offers 68.5 mA/cm² above the band gap of 0.33 eV, of which a film 500 nm thick on a mirror, with no reflection at its front, absorbs 65.8. With only the radiative loss of a perfect absorber with that gap, the film's efficiency would be 6.0%.", "Without the coupling, by the same functional and shift, absorption would reach 1 per μm at 0.72 eV, which is 0.08 eV above its band gap of 0.64 eV; the spread between polarisations would be 0.33 eV; at 589 nm the absorption would be 12 per μm and the index 3.54; the film's efficiency would be 19.2%.", "The shift exceeds the unshifted direct gap with the coupling, so the strength of the absorption near the edge is uncertain. With the coupling the unshifted direct gap is under 0.15 eV. In this sum one k-point at so narrow a gap stands for its whole cell of the mesh, or is missed, so the absorption near the edge and the permittivity can be out several times over."], "on_the_method": {"known_error": "Our tests don't cover a spectrum that fails its checks."}}, "run_times": {"this_property": ["r²SCAN single point, 2 runs (5 atoms): 6 s (72 k-points) and 7 s (288 k-points) on 4 vCPUs (AMD EPYC).", "r²SCAN single point with band energies, 2 runs (5 atoms, 180 k-points): 8 s (bands at 3 k-points) and 10 s (bands at 100 k-points) on 4 vCPUs (AMD EPYC).", "HSE06 single point (5 atoms, 108 k-points): 8 s on 16 vCPUs (AMD EPYC).", "r²SCAN+SOC single point with band energies (5 atoms, 108 k-points, with a search for the band edges over many further k-points): 8 s on 16 vCPUs (AMD EPYC).", "r²SCAN+SOC ground state and band symmetries (5 atoms, 6×6×6 k-mesh): 17 s on 16 vCPUs (AMD EPYC).", "r²SCAN+SOC single point with independent-particle optics (5 atoms, 432 k-points, 27,648-point k-mesh for the optics, 80 empty bands): 13 min on 32 vCPUs (AMD EPYC).", "r²SCAN single point with independent-particle optics (5 atoms, 432 k-points, 27,648-point k-mesh for the optics, 40 empty bands): 2.1 min on 16 vCPUs (AMD EPYC).", "r²SCAN single point with independent-particle optics (5 atoms, 250 k-points, 40 empty bands): 48 s on 4 vCPUs (AMD EPYC).", "Together these used 7.7 vCPU-hours."]}}